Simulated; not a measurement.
{"formula": "Yb", "space_group": "Fm-3m", "property": "sound speeds, the Debye temperature, and rough estimates of the thermal conductivity", "method": {"name": "Christoffel's equation for sound, starting from the crystal as relaxed in optB86b-vdW", "program": "VASP 6.6.1", "run_in": "optB86b-vdW", "by_quantity": ["Debye temperature, longitudinal speed of sound, transverse speed of sound: optB86b-vdW, from the elastic constants"], "in_general": "The elastic constants, from strained cells in the ground state's own method, give the speeds and the Debye temperature. Cahill's model gives the conductivity of a glass, and Slack's formula a rough one for the crystal, with no scattering calculated and the anharmonicity guessed from Poisson's ratio. In our test on 51 measured crystals, with r²SCAN's elastic constants, Slack's was typically off by a factor of 2.6, either way. The ground state's own program gives the stresses. Our own scripts fit the elastic constants to them, and apply the published formulas."}, "structure": {"cell": {"a": 5.098}, "sites": [["Yb", "4a", 0, 0, 0]], "relaxed_in": "optB86b-vdW", "starting_structure": "a measured one from the Crystallography Open Database"}, "values": {"longitudinal_sound_speed_of_a_polycrystal_in_km/s": 2.03, "shear_sound_speed_of_a_polycrystal_in_km/s": 1.15, "Debye_mean_of_the_sound_speeds_in_km/s": 1.12, "highest_sound_speed_in_any_direction_in_km/s": 2.57, "lowest_sound_speed_in_any_direction_in_km/s": 0.52, "acoustic_impedance_of_a_polycrystal_in_MRayl": 17.6, "Debye_temperature_from_the_elastic_constants_in_K": 104, "least_lattice_thermal_conductivity_at_300_K_by_Cahill's_model_in_W/(m_K)": 0.23, "lattice_thermal_conductivity_at_300_K_by_Slack's_formula_in_W/(m_K)": null}, "notes_on_the_results": {"notes": ["Sound, from the elastic constants by VASP's optB86b-vdW: in a polycrystal 2.03 km/s lengthwise and 1.15 in shear, from a bulk modulus of 20.6 GPa, a shear modulus of 11.4 GPa and a density of 8.67 g/cm³. Its acoustic impedance is 17.6 MRayl.", "The three waves' speeds in km/s are 1.79, 1.79 and 1.65 along a. Over all directions they range from 0.52 to 2.57.", "Debye temperature: 104 K, from a mean speed of 1.12 km/s, which is over the single crystal's directions and weights the slowest waves most.", "Cahill's model gives 0.23 W/(m K) at 300 K for the conductivity that its lattice would have as a glass, which is roughly the least that it could have.", "In optB86b-vdW it is a metal, whose electrons carry and scatter heat, so Slack's estimate is left out."]}, "run_times": {"this_calculation": ["The learned potential PET-OMat, finite-difference Hessian to precondition DFT's relaxation, 2 runs (1 atom): 1 s each on 4 vCPUs (AMD EPYC).", "VASP, optB86b-vdW relaxation in a fixed cell for the elastic constants, 2 runs (1 atom, 23×23×23 k-mesh, 1 step): 2.1 to 3.6 min each on 16 vCPUs (AMD EPYC).", "Together these used 92 vCPU-minutes."]}}